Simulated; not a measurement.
{"series": "F, at the vacancy that O207 leaves in a stack of Al₂O₃ on Al₀.₂₅Ga₀.₇₅N(0001), and in stacks of the same bonding, by the channel's share of Al", "what_changes": "the channel's share of Al", "about": "These values are gathered from the members' own records, and the series may have further members that aren't given here. A pair of members is compared in the methods that have both. The methods disagree on it if two put it in opposite orders, each by more than any stated margin, and it's otherwise too close to tell if one is within that margin. Signs are counted likewise. A percentage is null where the mean size is within the margin. Agreement between methods doesn't show that they're right.", "quantities": [{"quantity": "the binding energy against the free atoms or radicals, in eV, with the Fermi level at mid-gap in the material that each member names", "methods_and_checks": [{"for": ["0%: a vacancy of O, with GaN"], "about": "Plane-wave PAW DFT, with waves that fade out about a cutoff of 510 eV and end at 561, the one k-point (¼, ¼, ¼) and 0.01 eV of Gaussian smearing. The meta-GGA r²SCAN and the screened hybrid HSE06 each relaxed all the atoms, at a fixed lattice. The learned potential PET-MAD proposed the forms. Each defect is in its lowest held charge, and a group such as OH is whole unless a note says otherwise. A layer's band edges are calculated apart, in the same functional on a k-mesh, and lined up by the potential at its inner atoms. They are the bulk material's, and lack a thin layer's confinement, though a monolayer's are those of the lone sheet. A crystal's have r²SCAN's shift from spin–orbit coupling, which nothing else has, and a glass's lie in the tails of its bands. Against 10 measured activation energies of H₂'s reaction with dangling bonds and of the H's loss, with zero-point terms, HSE06 was 0.35 eV off on average (16% of their size). That missed our marks, but beat predicting no change between like cases. The others' mean misses were: HISS 0.36 eV (17%), r²SCAN 0.39 eV (18%). At the Si and Ge of a channel, its barriers counted from H₂ in the gas were on average 0.33 eV too low (21%), and its energies to free an H atom 0.48 eV too high (18%). Some of the measured barriers count from H₂ dissolved in the oxide, which could move that first error by 0.1 eV (6%) either way. Those are all in Si, SiGe, SiC or SiO₂, and no other material's, passivant's or step's energy was checked. r²SCAN's anharmonic X–H stretches were on average 2.6% from 12 measured ones, some of them on free surfaces. That failed our check, as it did no better between like cases than predicting no change. Against 10 measured levels of dangling bonds at Si and SiC under SiO₂, HSE06 was 0.58 eV off on average (28% of the gap). That failed our check, as it did no better between like cases than predicting no change. On Si its +1/0 levels were on average 0.31 eV too low (28%), and its 0/−1 levels 0.13 eV too high (12%). On SiC those of a C adatom over a second-layer C, which may not be the measured centre, were 2.01 eV too high (62%). On the hollow site, which was tried afterwards, its +1/0 level was 0.43 eV too low (13%), and its 0/−1 level 0.92 eV too high (28%). Against 46 measured levels of main-group defects in bulk crystals, placed in the middle of such stacks' channels, HSE06 gave a value for 43, and was 0.13 eV off on average (7% of the gap). That missed our marks, but beat predicting no change between like cases. Against 24 measured levels of transition metals placed likewise, HSE06 was 0.18 eV off on average (13% of the gap). That passed our check. Against 9 measured levels in insulators, which are less surely assigned, HSE06 gave a value for 7, and was 0.54 eV off on average (8% of the insulator's calculated gap), mostly too low. That missed our marks, but beat predicting no change between like cases. Against 36 measured valence offsets at insulators, HSE06 was 0.73 eV off on average (36% of their size), mostly too low. That missed our marks, but beat predicting no change between like cases. HSE06's isotropic hyperfine couplings were a median of 22% from 9 measured ones. That missed our marks, but beat predicting no change between like cases. For Al₂O₃ on GaN(0001), the HSE06 barrier for holes from GaN into amorphous Al₂O₃, at its (0001) face, is 0.65 eV (60%) under the median of 5 laboratories' measurements, which span 1.4 eV. For Al₂O₃ on GaN(0001), the HSE06 barrier for holes from GaN into amorphous Al₂O₃, at its (000-1) face, is 0.56 eV (28%) under one laboratory's measurement. For Al₂O₃ on GaN(0001), the HSE06 barrier for electrons from GaN into amorphous Al₂O₃, at its (0001) face, is 0.40 eV (18%) under one laboratory's measurement. On Al₂O₃ on GaN(0001): The disorder of so small a cell leaves a built-in field of about 0.9 V/nm in the film, in HSE06, which shifts its levels with depth. The Al₂O₃ has partly ordered, following the crystal, with its O in five planes, so it is no true glass, though its band edges are taken as the glass's."}, {"for": ["25%: a vacancy of O, with Al₀.₂₅Ga₀.₇₅N"], "about": "Plane-wave PAW DFT, with waves that fade out about a cutoff of 510 eV and end at 561, the one k-point (¼, ¼, ¼) and 0.01 eV of Gaussian smearing. The meta-GGA r²SCAN and the screened hybrid HSE06 each relaxed all the atoms, at a fixed lattice. The learned potential PET-MAD proposed the forms. Each defect is in its lowest held charge, and a group such as OH is whole unless a note says otherwise. A layer's band edges are calculated apart, in the same functional on a k-mesh, and lined up by the potential at its inner atoms. They are the bulk material's, and lack a thin layer's confinement, though a monolayer's are those of the lone sheet. A crystal's have r²SCAN's shift from spin–orbit coupling, which nothing else has, and a glass's lie in the tails of its bands. Against 10 measured activation energies of H₂'s reaction with dangling bonds and of the H's loss, with zero-point terms, HSE06 was 0.35 eV off on average (16% of their size). That missed our marks, but beat predicting no change between like cases. The others' mean misses were: HISS 0.36 eV (17%), r²SCAN 0.39 eV (18%). At the Si and Ge of a channel, its barriers counted from H₂ in the gas were on average 0.33 eV too low (21%), and its energies to free an H atom 0.48 eV too high (18%). Some of the measured barriers count from H₂ dissolved in the oxide, which could move that first error by 0.1 eV (6%) either way. Those are all in Si, SiGe, SiC or SiO₂, and no other material's, passivant's or step's energy was checked. r²SCAN's anharmonic X–H stretches were on average 2.6% from 12 measured ones, some of them on free surfaces. That failed our check, as it did no better between like cases than predicting no change. Against 10 measured levels of dangling bonds at Si and SiC under SiO₂, HSE06 was 0.58 eV off on average (28% of the gap). That failed our check, as it did no better between like cases than predicting no change. On Si its +1/0 levels were on average 0.31 eV too low (28%), and its 0/−1 levels 0.13 eV too high (12%). On SiC those of a C adatom over a second-layer C, which may not be the measured centre, were 2.01 eV too high (62%). On the hollow site, which was tried afterwards, its +1/0 level was 0.43 eV too low (13%), and its 0/−1 level 0.92 eV too high (28%). Against 46 measured levels of main-group defects in bulk crystals, placed in the middle of such stacks' channels, HSE06 gave a value for 43, and was 0.13 eV off on average (7% of the gap). That missed our marks, but beat predicting no change between like cases. Against 24 measured levels of transition metals placed likewise, HSE06 was 0.18 eV off on average (13% of the gap). That passed our check. Against 9 measured levels in insulators, which are less surely assigned, HSE06 gave a value for 7, and was 0.54 eV off on average (8% of the insulator's calculated gap), mostly too low. That missed our marks, but beat predicting no change between like cases. Against 36 measured valence offsets at insulators, HSE06 was 0.73 eV off on average (36% of their size), mostly too low. That missed our marks, but beat predicting no change between like cases. HSE06's isotropic hyperfine couplings were a median of 22% from 9 measured ones. That missed our marks, but beat predicting no change between like cases. For Al₂O₃ on Al₀.₂₅Ga₀.₇₅N(0001), the HSE06 barrier for holes from Al₀.₂₅Ga₀.₇₅N into amorphous Al₂O₃, at its (0001) face, is 0.77 eV (77%) under the median of 2 laboratories' measurements. For Al₂O₃ on Al₀.₂₅Ga₀.₇₅N(0001), the HSE06 barrier for electrons from Al₀.₂₅Ga₀.₇₅N into amorphous Al₂O₃, at its (0001) face, is 0.64 eV (30%) under one laboratory's measurement. On Al₂O₃ on Al₀.₂₅Ga₀.₇₅N(0001): The disorder of so small a cell leaves a built-in field of about 0.6 V/nm in the film, in HSE06, which shifts its levels with depth. The Al₂O₃ has partly ordered, following the crystal, with its O in five planes, so it is no true glass, though its band edges are taken as the glass's."}], "members": [{"member": "0%: a vacancy of O, with GaN", "note": "At mid-gap HSE06 has the charge +2 when bare, and +1 with the passivant. Bare: In charge +2 the atoms ended in different forms in HSE06 and r²SCAN, so part of their difference is one of structure. ", "HSE06": 6.37, "HISS": 6.58, "r²SCAN": 6.82}, {"member": "25%: a vacancy of O, with Al₀.₂₅Ga₀.₇₅N", "note": "At mid-gap HSE06 has the charge +2 when bare, and +1 with the passivant. Bare: In r²SCAN charge +2 lies 2.91 eV lower, by its relaxation alone, once the defect has moved to a site nearby, which isn't counted here. Bare: In charge +2 the atoms ended in different forms in HSE06 and r²SCAN, so part of their difference is one of structure. ", "HSE06": 6.07, "HISS": 6.22, "r²SCAN": 6.85}], "agreement": {"margin": 0.05, "all methods": {"on_each_member's_sign": {"agree": 2, "disagree": 0}, "on_each_pair's_order": {"agree": 0, "disagree": 0, "too_close_to_tell": 1}}, "HISS against HSE06": {"on_each_member's_sign": {"agree": 2, "disagree": 0}, "on_each_pair's_order": {"agree": 1, "disagree": 0}, "mean_difference": 0.18, "mean_absolute_difference_as_percent_of_the_mean_size": 2.9, "mean_absolute_difference_in_changes_between_members_as_percent_of_their_mean_size": 20.0}, "r²SCAN against HSE06": {"on_each_member's_sign": {"agree": 2, "disagree": 0}, "on_each_pair's_order": {"agree": 0, "disagree": 0, "too_close_to_tell": 1}, "mean_difference": 0.615, "mean_absolute_difference_as_percent_of_the_mean_size": 9.9, "mean_absolute_difference_in_changes_between_members_as_percent_of_their_mean_size": 110.0}}}, {"quantity": "the energy that passivation takes up, in eV, with atoms exchanged with their elements and the Fermi level at mid-gap in the material that each member names", "methods_and_checks": [{"for": ["0%: a vacancy of O, with GaN"], "about": "Plane-wave PAW DFT, with waves that fade out about a cutoff of 510 eV and end at 561, the one k-point (¼, ¼, ¼) and 0.01 eV of Gaussian smearing. The meta-GGA r²SCAN and the screened hybrid HSE06 each relaxed all the atoms, at a fixed lattice. The learned potential PET-MAD proposed the forms. Each defect is in its lowest held charge, and a group such as OH is whole unless a note says otherwise. A layer's band edges are calculated apart, in the same functional on a k-mesh, and lined up by the potential at its inner atoms. They are the bulk material's, and lack a thin layer's confinement, though a monolayer's are those of the lone sheet. A crystal's have r²SCAN's shift from spin–orbit coupling, which nothing else has, and a glass's lie in the tails of its bands. Against 10 measured activation energies of H₂'s reaction with dangling bonds and of the H's loss, with zero-point terms, HSE06 was 0.35 eV off on average (16% of their size). That missed our marks, but beat predicting no change between like cases. The others' mean misses were: HISS 0.36 eV (17%), r²SCAN 0.39 eV (18%). At the Si and Ge of a channel, its barriers counted from H₂ in the gas were on average 0.33 eV too low (21%), and its energies to free an H atom 0.48 eV too high (18%). Some of the measured barriers count from H₂ dissolved in the oxide, which could move that first error by 0.1 eV (6%) either way. Those are all in Si, SiGe, SiC or SiO₂, and no other material's, passivant's or step's energy was checked. r²SCAN's anharmonic X–H stretches were on average 2.6% from 12 measured ones, some of them on free surfaces. That failed our check, as it did no better between like cases than predicting no change. Against 10 measured levels of dangling bonds at Si and SiC under SiO₂, HSE06 was 0.58 eV off on average (28% of the gap). That failed our check, as it did no better between like cases than predicting no change. On Si its +1/0 levels were on average 0.31 eV too low (28%), and its 0/−1 levels 0.13 eV too high (12%). On SiC those of a C adatom over a second-layer C, which may not be the measured centre, were 2.01 eV too high (62%). On the hollow site, which was tried afterwards, its +1/0 level was 0.43 eV too low (13%), and its 0/−1 level 0.92 eV too high (28%). Against 46 measured levels of main-group defects in bulk crystals, placed in the middle of such stacks' channels, HSE06 gave a value for 43, and was 0.13 eV off on average (7% of the gap). That missed our marks, but beat predicting no change between like cases. Against 24 measured levels of transition metals placed likewise, HSE06 was 0.18 eV off on average (13% of the gap). That passed our check. Against 9 measured levels in insulators, which are less surely assigned, HSE06 gave a value for 7, and was 0.54 eV off on average (8% of the insulator's calculated gap), mostly too low. That missed our marks, but beat predicting no change between like cases. Against 36 measured valence offsets at insulators, HSE06 was 0.73 eV off on average (36% of their size), mostly too low. That missed our marks, but beat predicting no change between like cases. HSE06's isotropic hyperfine couplings were a median of 22% from 9 measured ones. That missed our marks, but beat predicting no change between like cases. For Al₂O₃ on GaN(0001), the HSE06 barrier for holes from GaN into amorphous Al₂O₃, at its (0001) face, is 0.65 eV (60%) under the median of 5 laboratories' measurements, which span 1.4 eV. For Al₂O₃ on GaN(0001), the HSE06 barrier for holes from GaN into amorphous Al₂O₃, at its (000-1) face, is 0.56 eV (28%) under one laboratory's measurement. For Al₂O₃ on GaN(0001), the HSE06 barrier for electrons from GaN into amorphous Al₂O₃, at its (0001) face, is 0.40 eV (18%) under one laboratory's measurement. On Al₂O₃ on GaN(0001): The disorder of so small a cell leaves a built-in field of about 0.9 V/nm in the film, in HSE06, which shifts its levels with depth. The Al₂O₃ has partly ordered, following the crystal, with its O in five planes, so it is no true glass, though its band edges are taken as the glass's."}, {"for": ["25%: a vacancy of O, with Al₀.₂₅Ga₀.₇₅N"], "about": "Plane-wave PAW DFT, with waves that fade out about a cutoff of 510 eV and end at 561, the one k-point (¼, ¼, ¼) and 0.01 eV of Gaussian smearing. The meta-GGA r²SCAN and the screened hybrid HSE06 each relaxed all the atoms, at a fixed lattice. The learned potential PET-MAD proposed the forms. Each defect is in its lowest held charge, and a group such as OH is whole unless a note says otherwise. A layer's band edges are calculated apart, in the same functional on a k-mesh, and lined up by the potential at its inner atoms. They are the bulk material's, and lack a thin layer's confinement, though a monolayer's are those of the lone sheet. A crystal's have r²SCAN's shift from spin–orbit coupling, which nothing else has, and a glass's lie in the tails of its bands. Against 10 measured activation energies of H₂'s reaction with dangling bonds and of the H's loss, with zero-point terms, HSE06 was 0.35 eV off on average (16% of their size). That missed our marks, but beat predicting no change between like cases. The others' mean misses were: HISS 0.36 eV (17%), r²SCAN 0.39 eV (18%). At the Si and Ge of a channel, its barriers counted from H₂ in the gas were on average 0.33 eV too low (21%), and its energies to free an H atom 0.48 eV too high (18%). Some of the measured barriers count from H₂ dissolved in the oxide, which could move that first error by 0.1 eV (6%) either way. Those are all in Si, SiGe, SiC or SiO₂, and no other material's, passivant's or step's energy was checked. r²SCAN's anharmonic X–H stretches were on average 2.6% from 12 measured ones, some of them on free surfaces. That failed our check, as it did no better between like cases than predicting no change. Against 10 measured levels of dangling bonds at Si and SiC under SiO₂, HSE06 was 0.58 eV off on average (28% of the gap). That failed our check, as it did no better between like cases than predicting no change. On Si its +1/0 levels were on average 0.31 eV too low (28%), and its 0/−1 levels 0.13 eV too high (12%). On SiC those of a C adatom over a second-layer C, which may not be the measured centre, were 2.01 eV too high (62%). On the hollow site, which was tried afterwards, its +1/0 level was 0.43 eV too low (13%), and its 0/−1 level 0.92 eV too high (28%). Against 46 measured levels of main-group defects in bulk crystals, placed in the middle of such stacks' channels, HSE06 gave a value for 43, and was 0.13 eV off on average (7% of the gap). That missed our marks, but beat predicting no change between like cases. Against 24 measured levels of transition metals placed likewise, HSE06 was 0.18 eV off on average (13% of the gap). That passed our check. Against 9 measured levels in insulators, which are less surely assigned, HSE06 gave a value for 7, and was 0.54 eV off on average (8% of the insulator's calculated gap), mostly too low. That missed our marks, but beat predicting no change between like cases. Against 36 measured valence offsets at insulators, HSE06 was 0.73 eV off on average (36% of their size), mostly too low. That missed our marks, but beat predicting no change between like cases. HSE06's isotropic hyperfine couplings were a median of 22% from 9 measured ones. That missed our marks, but beat predicting no change between like cases. For Al₂O₃ on Al₀.₂₅Ga₀.₇₅N(0001), the HSE06 barrier for holes from Al₀.₂₅Ga₀.₇₅N into amorphous Al₂O₃, at its (0001) face, is 0.77 eV (77%) under the median of 2 laboratories' measurements. For Al₂O₃ on Al₀.₂₅Ga₀.₇₅N(0001), the HSE06 barrier for electrons from Al₀.₂₅Ga₀.₇₅N into amorphous Al₂O₃, at its (0001) face, is 0.64 eV (30%) under one laboratory's measurement. On Al₂O₃ on Al₀.₂₅Ga₀.₇₅N(0001): The disorder of so small a cell leaves a built-in field of about 0.6 V/nm in the film, in HSE06, which shifts its levels with depth. The Al₂O₃ has partly ordered, following the crystal, with its O in five planes, so it is no true glass, though its band edges are taken as the glass's."}], "members": [{"member": "0%: a vacancy of O, with GaN", "note": "At mid-gap HSE06 has the charge +2 when bare, and +1 with the passivant. Bare: In charge +2 the atoms ended in different forms in HSE06 and r²SCAN, so part of their difference is one of structure. ", "HSE06": -5.6, "HISS": -5.93, "r²SCAN": -5.96}, {"member": "25%: a vacancy of O, with Al₀.₂₅Ga₀.₇₅N", "note": "At mid-gap HSE06 has the charge +2 when bare, and +1 with the passivant. Bare: In r²SCAN charge +2 lies 2.91 eV lower, by its relaxation alone, once the defect has moved to a site nearby, which isn't counted here. Bare: In charge +2 the atoms ended in different forms in HSE06 and r²SCAN, so part of their difference is one of structure. ", "HSE06": -5.3, "HISS": -5.58, "r²SCAN": -5.99}], "agreement": {"margin": 0.05, "all methods": {"on_each_member's_sign": {"agree": 2, "disagree": 0}, "on_each_pair's_order": {"agree": 0, "disagree": 0, "too_close_to_tell": 1}}, "HISS against HSE06": {"on_each_member's_sign": {"agree": 2, "disagree": 0}, "on_each_pair's_order": {"agree": 1, "disagree": 0}, "mean_difference": -0.305, "mean_absolute_difference_as_percent_of_the_mean_size": 5.6, "mean_absolute_difference_in_changes_between_members_as_percent_of_their_mean_size": 16.7}, "r²SCAN against HSE06": {"on_each_member's_sign": {"agree": 2, "disagree": 0}, "on_each_pair's_order": {"agree": 0, "disagree": 0, "too_close_to_tell": 1}, "mean_difference": -0.525, "mean_absolute_difference_as_percent_of_the_mean_size": 9.6, "mean_absolute_difference_in_changes_between_members_as_percent_of_their_mean_size": 110.0}}}]}